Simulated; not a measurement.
{"formula": "TlHg2PaCl6", "space_group": "Fm-3m", "property": "relaxed structure and formation energy", "method": {"name": "r²SCAN+rVV10", "program": "dft", "known_error": "On compounds of Pa to Cm in our tests, with or without rVV10, it missed over 50 measured formation enthalpies by 0.07 to 0.08 eV per atom and 147 volumes by 2.2% on average. Its competing phases and elements may have used any of our builds. Put on one zero, their energies agreed within 0.13 meV per atom in nine of ten, but about one magnetic run in fifty ended in another state."}, "notes": ["A learned potential took the relaxation's first steps, and DFT finished it. No distortion of lower symmetry was looked for, except any that an order of spins or orbitals brings, so the crystal may be unstable against one.", "The values with spin–orbit coupling rest on a further run, with no atom moved. All the others leave it out. With Pa to Cm we haven't tested the coupling's effect on the formation energy against measurement, and it can differ much between functionals and between programs.", "The hull is built from a list of measured and predicted phases of these elements, in the same method. Most of those were relaxed by a learned potential and then loosely by DFT, which in a few left the potential's cell as it was.", "In our tests the cohesive energies of Th to Cm missed by up to 1 eV per atom.", "Without spin–orbit coupling, which lowers free atoms of Tl, Pb, Bi and Po, the cohesive energy is too high.", "Our list of phases has no other structure of this formula, so none was compared.", "Few compounds of Pa have been made, so a missing competing phase is likelier than usual.", "Protactinium has no stable isotope, so this crystal is radioactive.", "Where empty 5f levels set the gap, that in r²SCAN+rVV10 can be far narrower than a hybrid functional's, and we haven't tested it against measurement.", "With spin–orbit coupling a gap in r²SCAN+rVV10 is usually too narrow, so it needn't be nearer the real one than the gap without."], "structure": {"cell": {"a": 11.283}, "sites": [["Tl", "4a", 0, 0, 0], ["Hg", "8c", 0.25, 0.25, 0.25], ["Pa", "4b", 0.5, 0.5, 0.5], ["Cl", "24e", 0.2743, 0, 0]], "relaxed_in": "r²SCAN+rVV10", "before_relaxation": {"source": "a calculated one from the Alexandria database", "space_group": "Fm-3m", "cell": {"a": 11.696}, "sites": [["Tl", "4a", 0, 0, 0], ["Hg", "8c", 0.25, 0.25, 0.25], ["Pa", "4b", 0.5, 0.5, 0.5], ["Cl", "24e", 0.2811, 0, 0]]}}, "values": {"formation_energy_eV_per_atom": -1.46, "energy_above_hull_meV_per_atom": 107, "cohesive_energy_eV_per_atom": 3.32, "band_gap_eV": 1.44, "gap_is_direct": true, "least_direct_gap_eV": 1.44, "density_g_per_cm3": 4.85, "volume_Å3_per_atom": 35.91, "magnetic_order": "none", "formation_energy_with_spin_orbit_eV_per_atom": -1.429, "band_gap_with_spin_orbit_eV": 1.3, "least_direct_gap_with_spin_orbit_eV": 1.3, "dimensions_of_bonding": 3, "is_polar": false, "nearest_neighbours_Å": {"Pa–Cl": 2.55, "Tl–Cl": 3.1, "Hg–Cl": 4.0}, "neighbours": {"Tl": "6 Cl at 3.10 Å [TlCl₆ octahedron]", "Hg": "12 Cl at 4.00 Å [HgCl₁₂ cuboctahedron]", "Pa": "6 Cl at 2.55 Å [PaCl₆ octahedron]", "Cl": "1 Pa at 2.55 Å, 1 Tl at 3.10 Å and 4 Hg at 4.00 Å"}, "lowest_mixture_of_other_formulas": [{"formula": "TlPaCl6", "space_group": "R-3", "share_of_atoms": 0.8, "formation_energy_eV_per_atom": -1.959, "structure_is_from": "OQMD"}, {"formula": "Hg", "share_of_atoms": 0.2}], "energy_above_that_mixture_meV_per_atom": 107}, "notes_on_the_results": {"notes": ["Through its 6 Cl, Tl shares faces with 8 Hg, and corners with 6 Pa. Through its 12 Cl, Hg shares faces with 4 Tl, 6 Hg and 4 Pa, and corners with 12 Hg. Through its 6 Cl, Pa shares faces with 8 Hg, and corners with 6 Tl.", "The formation energy is relative to hcp Tl, solid Hg, tetragonal Pa and Cl₂ molecules.", "No moments survive from a start with parallel spins.", "The band gap is direct, at X."]}, "run_times": {"relaxation_and_ground_state": ["The learned potential PET-MAD, first guess at the structure, which DFT may not use (10 atoms): 12 s on 4 vCPUs (AMD EPYC).", "r²SCAN+rVV10 single point, 2 runs (10 atoms): 13 s (16 k-points) and 19 s (3×3×3 k-mesh, spin-polarised) on 4 vCPUs (Intel Xeon).", "r²SCAN+rVV10 relaxation (10 atoms, 3×3×3 k-mesh, 6 steps): 17 s on 4 vCPUs (Intel Xeon).", "r²SCAN+rVV10 relaxation (10 atoms, 5×5×5 k-mesh, 2 steps): 7 s on 16 vCPUs (Intel Xeon).", "r²SCAN+rVV10 single point with band energies, 2 runs (10 atoms, 3×3×3 k-mesh): 11 s (bands at 3 k-points) and 14 s (bands at 21 k-points) on 4 vCPUs (Intel Xeon).", "r²SCAN+rVV10+SOC single point with band energies, 2 runs (10 atoms, 16 k-points): 15 s (with a search for the band edges over many further k-points) and 18 s (bands at 5 k-points) on 16 vCPUs (Intel Xeon).", "Together these used 16 vCPU-minutes."]}}